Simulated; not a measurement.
{"formula": "Cu5Au2Si", "space_group": "I4/mmm", "property": "Mössbauer parameters", "of": {"nucleus": "197Au"}, "method": {"name": "r²SCAN", "program": "dft", "known_error": "Those of linear gold(I) were 11 to 38% too small, and those of square-planar gold(III) up to 1.9 mm/s off, most of all where the measured one is near zero."}, "notes": ["Spin–orbit coupling is left out, which can move the gradients at and beside Au. In our tests it moved some heavy elements' by next to nothing, and Bi's in Bi₂Se₃ by over half."], "structure": {"cell": {"a": 4.092, "c": 12.528}, "sites": [["Cu", "2a", 0, 0, 0], ["Cu", "8g", 0, 0.5, 0.1084], ["Au", "4e", 0, 0, 0.2481], ["Si", "2b", 0, 0, 0.5]], "relaxed_in": "r²SCAN", "starting_structure": "a calculated one from the Alexandria database"}, "values": {"sites": {"Au": {"isomer_shift_mm_per_s": null, "quadrupole_splitting_mm_per_s": 0.32, "Vzz_1e21_V_per_m2": 3.05, "asymmetry": 0, "Vzz_axis": "along c"}}}, "ground_state": {"method": "r²SCAN", "program": "dft", "energy_above_hull_meV_per_atom": 36, "magnetic_order": "none"}, "notes_on_the_results": {"notes": ["The parameters are for atoms at rest. Velocities are for the γ ray of 77.3 keV. The splitting has the sign of eQVzz, for the ground level's tabulated quadrupole moment Q of +547 mb (Stone, IAEA, INDC(NDS)-0833, 2021).", "At Au the isomer shift comes out as +1.03 mm/s.", "At Au, a coarser mesh of k-points changes the quadrupole splitting by 0.02 mm/s.", "By Löwdin's projections in the DFT code, Au's d orbitals hold 9.75 electrons, and dxy + dx²−y² − (dxz + dyz)/2 − dz² is +0.01, with z along the axis of Vzz. These counts move charge from anions to cations, so they compare only between sites with like neighbours, and to about 0.03 electron. A positive imbalance makes Vzz more positive, but uneven p orbitals, which aren't counted, often outweigh it.", "The isomer shift is against a source in Pt, from the density at the nucleus by a straight line that is fitted to the measured shifts of 12 sites. It misses those by nearly a fifth of their range, so the shift isn't given as a value."]}, "run_times": {"this_property": ["r²SCAN single point with electric field gradients (8 atoms, 4,000 k-points): 84 s on 4 vCPUs (Intel Xeon).", "r²SCAN single point with electric field gradients on a coarser k-mesh as a check (8 atoms, 1,944 k-points): 36 s on 4 vCPUs (Intel Xeon).", "r²SCAN single point (8 atoms, 864 k-points): 19 s on 4 vCPUs (AMD EPYC).", "Together these used 9.3 vCPU-minutes."]}}